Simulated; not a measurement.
{"formula": "ZnBe3Te4", "space_group": "P-43m", "property": "surface energy and band edges", "of": {"face": "(3 3 1)", "terminations": ["2 Te (out of 3 Te), with ZnBe (out of ZnBe3) at 0.34 Å and 3 Te at 1.31 Å beneath it as cut", "2 Be (out of ZnBe3), with Te at 0.24 Å, Te (out of 3 Te) at 0.39 Å and ZnBe3 at 1.32 Å beneath it as cut"]}, "method": {"name": "r²SCAN on a slab", "program": "dft"}, "notes": ["The cut isn't flat, but goes round some atoms.", "The cut breaks 6.2 Be–Te (2.47 Å) and 2.1 Zn–Te (2.60 Å) bonds per nm², for the two new faces together.", "The slab's two sides differ, so its energy and stress are their means, and any pair of numbers is in the order of the terminations.", "The slab is bare and stoichiometric. A learned potential (PET-OMat) chose its cut.", "The values leave out spin–orbit coupling.", "The remaining notes are on the crystal's structure and ground state.", "The gap in r²SCAN is typically 20 to 30% too narrow, by our tests.", "With spin–orbit coupling a gap in r²SCAN is usually too narrow, so it needn't be nearer the real one than the gap without."], "caution": "Some of these results are doubtful; see the notes after them.", "values": {"mean_surface_energy_J_per_m2": null, "ionisation_energy_eV": null, "electron_affinity_eV": null}, "structure": {"cell": {"a": 5.777}, "sites": [["Zn", "1a", 0, 0, 0], ["Be", "3c", 0, 0.5, 0.5], ["Te", "4e", 0.2595, 0.2595, 0.2595]], "relaxed_in": "r²SCAN", "starting_structure": "a calculated one, made by putting other elements into a structure from the Materials Project or the Crystallography Open Database and relaxing it with the learned potential PET-OMat", "slab": {"atoms": 96, "thickness_A": 15.9, "surface_cell": {"a": 8.17, "b": 18.27, "gamma": 77.1}}}, "ground_state": {"method": "r²SCAN", "program": "dft", "energy_above_hull_meV_per_atom": 17, "magnetic_order": "none"}, "notes_on_the_results": {"notes": ["As cut, the slab has an electric field inside, from a polar cut or from charge that passes between its sides, and it wasn't relaxed. Another termination of this face needn't have one. Such a field tilts a slab's levels, and makes its energy depend on its thickness. So its figures are unreliable, and none is given as a value."], "on_the_method": {"known_error": "None applies, since it gives no value."}}, "run_times": {"this_property": ["The learned potential PET-OMat, first guess at the structure, which DFT may not use (8 atoms): 7 s on 4 vCPUs (Intel Xeon).", "The learned potential PET-OMat, screening and relaxations of candidate slabs, 4 runs (at most 128 atoms): from 41 s (1 face) to 2.7 min (9 faces) on 16 vCPUs, summing to 6.0 min.", "r²SCAN single point, 12 runs: from 21 s (40 atoms, 12 k-points, cell with vacuum) to 5.4 min (96 atoms, 21 k-points, cell with vacuum) on 16 vCPUs (AMD EPYC), summing to 23 min.", "r²SCAN single point, 11 runs: from 8 s (8 atoms, 72 k-points) to 1.7 min (8 atoms, 1,300 k-points) on 4 vCPUs (AMD EPYC), summing to 5.5 min.", "r²SCAN relaxation in a fixed cell, 6 runs (cell with vacuum): from 12 s (24 atoms, 9 k-points, 4 steps) to 2.4 min (96 atoms, 4 k-points, 6 steps) on 16 vCPUs (AMD EPYC), summing to 4.7 min.", "r²SCAN single point with band energies, 3 runs (cell with vacuum): from 43 s (32 atoms, 16 k-points, bands at 20 k-points) to 3.5 min (96 atoms, 4 k-points, bands at 12 k-points) on 16 vCPUs (AMD EPYC), summing to 5.3 min.", "r²SCAN single point with band energies, 2 runs (8 atoms, bands at 1 k-point): 6 s (54 k-points) and 6 s (32 k-points) on 4 vCPUs (AMD EPYC).", "HSE06 single point (8 atoms, 54 k-points): 9 s on 16 vCPUs (AMD EPYC).", "HSE06 single point, 2 runs (24 atoms, cell with vacuum): 3.9 min (9 k-points) and 4.0 min (6 k-points) on 16 vCPUs (AMD EPYC).", "HSE06 single point (64 atoms, 2 k-points, cell with vacuum): 40 min on 32 vCPUs (AMD EPYC).", "Together these used 34 vCPU-hours.", "These runs were for 6 cuts of its faces together."]}}